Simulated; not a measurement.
{"formula": "NiTaO4", "space_group": "P2/c", "property": "a calculation that gave no result", "of": {"calculation": "magnetocrystalline anisotropy", "settings": {"functional": "r2SCAN", "self-consistent": false}}, "method": {"name": "magnetocrystalline anisotropy, for the crystal as relaxed in r²SCAN+U (U = 2.4 eV on Ni)", "program": "dft"}, "notes": ["The remaining notes are on the crystal's structure and ground state.", "In our tests on oxides, the gap in r²SCAN with a U missed measured ones by 0.5 eV on average, and was about as often too wide as too narrow.", "r²SCAN+U can choose the wrong magnetic order, or give one to a crystal that really has none."], "caution": "The crystal's structure or ground state is in some doubt; see the notes after the results.", "structure": {"cell": {"a": 4.524, "b": 5.446, "c": 5.067, "beta": 93.75}, "sites": [["Ni", "2e", 0, 0.1481, 0.25], ["Ta", "2f", 0.5, 0.6829, 0.25], ["O", "4g", 0.231, 0.1034, 0.909], ["O", "4g", 0.2692, 0.3862, 0.4137]], "relaxed_in": "r²SCAN+U (U = 2.4 eV on Ni)", "starting_structure": "a calculated one from the Open Quantum Materials Database"}, "ground_state": {"method": "r²SCAN+U", "program": "dft", "energy_above_hull_meV_per_atom": 100, "magnetic_order": "ferromagnetic"}, "notes_on_the_results": {"notes": ["The anisotropy is not settled, since second variation couldn't be solved, and self-consistent runs alone aren't made for an order of so low a symmetry. The finest k-mesh has 126 points, with a smearing of 0.05 eV.", "The remaining notes are on the crystal's structure and ground state.", "Another structure of this formula, one built by analogy with a form of FeTaO₄, in space group I4_1md, lies 10 meV per atom below the crystal."]}, "run_times": {"this_calculation": ["r²SCAN single point with force-theorem magnetic anisotropy, stopped by an error (12 atoms, 126 k-points, spin-polarised): 29 s on 16 vCPUs (AMD EPYC).", "r²SCAN single point (12 atoms, 126 k-points, spin-polarised): 37 s on 4 vCPUs (AMD EPYC).", "pymatgen, Ewald sums of magnetic dipoles: 1 s on 4 vCPUs (AMD EPYC).", "Together these used 10 vCPU-minutes."]}}